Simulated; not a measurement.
{"formula": "Zr6In2S", "space_group": "Fm-3m", "property": "effective masses", "method": {"name": "r²SCAN without spin–orbit coupling or phonons, as the bare bands' conductivity masses, averaged over each edge's carriers at 300 K", "program": "The DFT code and BoltzTraP2 26.3.1", "known_error": "Our tests don't cover masses that fail their checks, or that are from a gap under 0.1 eV."}, "notes": ["Carrier masses, by BoltzTraP2 on the DFT code's bands in r²SCAN without spin–orbit coupling, whose gap is 0.09 eV. They are averaged over the carriers in all of a band edge's valleys at 300 K, with one relaxation time. Below, k is in the reciprocal axes of the conventional cell. The figures in these notes are only a guide, and aren't given as values.", "The remaining notes are on the crystal's structure and ground state.", "In an intermetallic compound, boride, carbide or silicide of a transition metal, the gap in r²SCAN can be too wide as well as too narrow."], "caution": "Some of these results are doubtful; see the notes after them.", "structure": {"cell": {"a": 9.305}, "sites": [["Zr", "24e", 0.2671, 0, 0], ["In", "8c", 0.25, 0.25, 0.25], ["S", "4a", 0, 0, 0]], "relaxed_in": "r²SCAN", "starting_structure": "a calculated one from the Alexandria database"}, "values": {"electron_mass_mₑ": null, "hole_mass_mₑ": null}, "ground_state": {"method": "r²SCAN", "program": "dft", "energy_above_hull_meV_per_atom": 76, "magnetic_order": "none"}, "notes_on_the_results": {"notes": ["Electrons, whose edge lies at a point near k = (1, 0.25, 0.25): 0.46 mₑ in all directions. Their density-of-states mass, with all bands and valleys, is 2.25 mₑ. At the edge's own wavevector, the next band lies 0.65 eV higher. Among the states within 0.1 eV of the edge, that vertical distance falls to about 0.39 eV.", "Holes, whose edge lies at X: 1.00 mₑ in all directions. Their density-of-states mass, with all bands and valleys, is 5.17 mₑ. At the edge's own wavevector, the next band lies 0.09 eV lower. Among the states within 0.1 eV of the edge, that vertical distance falls to zero.", "With a gap under 0.1 eV the masses are unsure, since a slight error in the levels could close it, or change a light mass greatly."]}, "run_times": {"this_property": ["r²SCAN single point with band energies, 3 runs (9 atoms, 5×5×5 k-mesh): from 6 s (bands at 1 k-point) to 16 s (bands at 115 k-points) on 4 vCPUs (AMD EPYC), summing to 30 s.", "r²SCAN single point with band energies, 4 runs (9 atoms, 5×5×5 k-mesh): from 7 s (bands at 205 k-points) to 15 s (bands at 320 k-points) on 16 vCPUs (AMD EPYC), summing to 41 s.", "BoltzTraP2, band interpolation and Boltzmann transport (9 atoms, 6 bands, 529 irreducible k-points): 15 s on 4 vCPUs (AMD EPYC).", "Together these used 14 vCPU-minutes."]}}